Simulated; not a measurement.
{"formula": "Ba2CaSeO6", "space_group": "Fm-3m", "property": "spin–orbit splittings at the band edges", "method": {"name": "r²SCAN with spin–orbit coupling", "program": "dft", "known_error": "In our tests on 11 semiconductors with no atom heavier than tellurium, r²SCAN's split-off energies were typically 5% under the measured ones (in Carrier and Wei, arXiv:cond-mat/0403409), while its gaps are usually too narrow, and its spin splittings have had only one test against measurement (Sakano et al., arXiv:1205.3005)."}, "notes": ["The bands, and so the gap, were made self-consistent with spin–orbit coupling, with no atom moved.", "The crystal has an inversion, which with time reversal keeps every level twofold, so no band's spins are split.", "The remaining notes are on the crystal's structure and ground state.", "The gap in r²SCAN is typically 20 to 30% too narrow, by our tests."], "values": {"r²SCAN_gap_without_the_coupling_eV": 3.07, "r²SCAN_gap_with_the_coupling_eV": 3.07, "valence_top_at": "Γ", "conduction_bottom_at": "Γ", "valence_split_off_energy_eV": 0.018, "valence_spin_splitting_meV": 0, "valence_spin_splitting_coefficient_α_eV_Å": 0, "conduction_spin_splitting_meV": 0, "conduction_spin_splitting_coefficient_α_eV_Å": 0}, "structure": {"cell": {"a": 8.203}, "sites": [["Ba", "8c", 0.25, 0.25, 0.25], ["Ca", "4a", 0, 0, 0], ["Se", "4b", 0.5, 0.5, 0.5], ["O", "24e", 0.2785, 0, 0]], "relaxed_in": "r²SCAN", "starting_structure": "a calculated one from the Materials Project"}, "ground_state": {"method": "r²SCAN", "program": "dft", "energy_above_hull_meV_per_atom": 0, "magnetic_order": "none"}, "notes_on_the_results": {"notes": ["Without the coupling, the valence edge at Γ is a threefold level. With it, the edge there is fourfold, counting spins, and a twofold level lies 18 meV lower, which is the split-off energy.", "Without the coupling, the conduction edge isn't a threefold level that lies clear of the other bands, so it gets no split-off energy."]}, "run_times": {"this_property": ["r²SCAN+SOC single point with band energies (10 atoms, 4×4×4 k-mesh, with a search for the band edges): 38 s on 16 vCPUs (AMD EPYC)."]}}